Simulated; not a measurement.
{"formula": "Cu6NbVTe8", "space_group": "P-42m", "property": "point defect", "of": {"defect": "Mo on V's site"}, "method": {"name": "DD-RSH-CAM supercell at one k-point, with the atoms held where r²SCAN+rVV10 left them after a search in PBEsol, and corrected for its size", "program": "VASP 6.6.1, with our DFT code for the band gap and the permittivities, and pydefect 0.10.1 for the correction", "known_error": "Seventeen donors' levels were 0.19 eV from measured ones on average, but the six deeper than 0.1 eV were 0.4 off and the worst 1.7."}, "notes": ["Charges from +1 to −1 were calculated, in a supercell of 64 atoms whose images lie 11.8 Å apart. There, at one mean-value k-point, away from Γ, VASP relaxed eleven defect structures with PBEsol, and then, with r²SCAN+rVV10, the best at each charge that the defect held. A relaxation stops, often at its first step in the second functional, once it is predicted to gain under 4 meV more in the first or 8 meV in the second, and that gain is counted. One that runs out of steps may have up to 50 meV left. The size correction (after Kumagai and Oba) uses a static permittivity of 10.5 to 10.6 by axis.", "The remaining notes are on the crystal's structure and ground state.", "r²SCAN+rVV10 puts Cu's and Ag's filled d levels too high, so such a compound's gap is typically 0.6 to 1.1 eV too narrow, and can close."], "caution": "Some of these results are doubtful; see the notes after them.", "structure": {"cell": {"a": 5.877, "c": 11.739}, "sites": [["Cu", "2e", 0.5, 0, 0], ["Cu", "2f", 0.5, 0, 0.5], ["Cu", "2g", 0, 0, 0.2506], ["Nb", "1a", 0, 0, 0], ["V", "1c", 0, 0, 0.5], ["Te", "4n", 0.252, 0.252, 0.3745], ["Te", "4n", 0.2606, 0.2606, 0.8691]], "relaxed_in": "r²SCAN+rVV10", "starting_structure": "a guess, made by putting other elements into another crystal's structure, and relaxing or resizing it with learned potentials"}, "values": {"stable_charges": null, "transition_levels": null}, "ground_state": {"method": "r²SCAN+rVV10", "program": "our DFT code", "energy_above_hull_meV_per_atom": 0, "magnetic_order": "none"}, "notes_on_the_results": {"notes": ["VASP then ran DD-RSH-CAM on four of the defect's structures and on the perfect cell, with the atoms held. Those are the states that were stable in r²SCAN or might become so, with any other spin that lay lowest in PBEsol but that neither of the two could hold, and the hybrid hasn't tested any other charge. The valence-band top is the perfect cell's highest level, moved by r²SCAN's step from its k-point to the true top, and the gap of 1.4 eV is DD-RSH-CAM's by our DFT code. These values leave out spin–orbit coupling, which narrows the ground state's gap by 0.08 eV. DD-RSH-CAM's share of exact exchange falls from 100% at short range to 10% at long range, which is the inverse of the crystal's electronic permittivity, and is half way between at 0.4 Å. Where a band edge is made of d levels whose shell isn't full, DD-RSH-CAM's gap can be far too wide: by 1 to 3 eV in the monoxides from MnO to NiO (Liu et al., 2020, J. Phys.: Condens. Matter 32, 015502). In our tests it is 0.7 eV too wide in TiO₂, whose shell is empty, and in LiCoO₂, whose cobalt has no moment, it is 6.5 eV where HSE06 gives 4.2. In our tests DD-RSH-CAM gives Cu₂O its measured gap, but makes those of CuCl, CuBr and CuI 0.5 to 0.8 eV too wide.", "Its levels in DD-RSH-CAM aren't settled, since not every run finished soundly.", "Counting from the valence-band top, the study from r²SCAN+rVV10's energies, in HSE06's gap of 1.4 eV, has (+1/0) at 0.96 eV. That puts (+1/0) 0.39 eV below HSE06's conduction-band bottom. That study's energy at a charge of 0 isn't plain r²SCAN's, whose self-interaction tends to spread a carrier. The trapped electron's energy is taken from its orbital, as calculated in the same structure without that carrier. Not all of that study's levels are settled.", "These further numbers aren't settled. By DD-RSH-CAM's own states, at +1 and 0, (+1/0) lies 0.75 eV inside the valence band, and the charge is 0 throughout the gap."]}, "run_times": {"this_property": ["Our DFT code, r²SCAN DFPT permittivity and Born charges with their ground state (16 atoms, 64 k-points, further k-points of its own for the field's response): 86 s on 16 vCPUs (AMD EPYC).", "Our DFT code, RPA@r²SCAN dielectric matrix at one q-point with its ground state (16 atoms, 2 k-points, 1,691 empty bands, 150 eV screening cutoff): 72 s on 16 vCPUs (Intel Xeon).", "Our DFT code, DD-RSH-CAM single point (16 atoms, 75 k-points): 5.4 min on 16 vCPUs (Intel Xeon).", "Our DFT code, DD-RSH-CAM's screened stand-in single point with band energies (16 atoms, 75 k-points, bands at 5 k-points): 8.5 min on 32 vCPUs (AMD EPYC).", "Our DFT code, r²SCAN single point, 2 runs (16 atoms): 22 s (32 k-points) and 39 s (100 k-points) on 4 vCPUs (AMD EPYC).", "Our DFT code, r²SCAN single point with band energies (16 atoms, 64 k-points, bands at 59 k-points): 23 s on 16 vCPUs (AMD EPYC).", "Our DFT code, r²SCAN single point with band energies, 2 runs (16 atoms): 32 s (64 k-points, bands at 13 k-points) and 33 s (75 k-points, bands at 4 k-points) on 4 vCPUs (AMD EPYC).", "Our DFT code, HSE06 single point with band energies (16 atoms, 75 k-points, bands at 5 k-points): 3.9 min on 32 vCPUs (AMD EPYC).", "Our DFT code, r²SCAN DFPT Γ-point phonons, permittivity and Born charges with their ground state (16 atoms, 64 k-points, further k-points of its own for the field's response): 2.1 min on 16 vCPUs (AMD EPYC).", "pydefect, finite-size charge corrections, 20 runs: 2 to 4 s each on 4 vCPUs, summing to 43 s.", "Its runs, timed or not, include those on the perfect crystal, and the semilocal search for the defect's structures."]}}